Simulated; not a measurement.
{"formula": "YRu4B4", "space_group": "I4_1/acd", "property": "surface energy and work function", "of": {"face": "(1 1 0)", "terminations": ["Y, with RuB at 0.15 Å beneath it as cut", "RuB, with B at 0.86 Å beneath it as cut"]}, "method": {"name": "r²SCAN on a slab", "program": "dft", "known_error": "In our r²SCAN tests, work functions were 0.2 eV too low on average and up to 0.7 (37 faces of 16 crystals), and five elements' mean surface energies within 21% of measurement; compounds' are untested."}, "notes": ["The surface stress is rough: in our test on one face of a metal, it went from 0.8 to 1.9 N/m with the mesh and the thickness.", "The cut breaks 20.3 Ru–B (2.12 to 2.28 Å), 20.3 Y–B (2.96 to 3.19 Å), 20.3 Y–Ru (2.91 to 3.21 Å) and 17.7 Ru–Ru (2.70 to 3.10 Å) bonds per nm², for the two new faces together.", "The slab's two sides differ, so its energy and stress are their means, and any pair of numbers is in the order of the terminations.", "The slab is bare and stoichiometric. A learned potential (PET-OMat) chose its cut and starting positions, from which r²SCAN relaxed it, with its middle held. A reconstruction may have been missed, and no other thickness was tried."], "structure": {"origin_choice": 2, "cell": {"a": 7.447, "c": 14.992}, "sites": [["Y", "8b", 0, 0.25, 0.125], ["Ru", "32g", 0.1153, 0.102, 0.4366], ["B", "32g", 0.1413, 0.0829, 0.2937]], "relaxed_in": "r²SCAN", "starting_structure": "a measured one from the Crystallography Open Database", "slab": {"atoms": 72, "thickness_A": 10.5, "surface_cell": {"a": 9.16, "b": 9.16, "gamma": 109.8}}}, "values": {"mean_surface_energy_J_per_m2": 2.64, "work_function_eV": [3.58, 4.87], "mean_tensile_surface_stress_averaged_over_directions_N_per_m": 2.6, "outer_atoms_move_out_from_slab_middle_A": [{"Y": {"least": -0.29, "greatest": -0.11}}, {"Ru": -0.16, "B": -0.38}]}, "ground_state": {"method": "r²SCAN", "program": "dft", "energy_above_hull_meV_per_atom": 0, "magnetic_order": "none"}, "notes_on_the_results": {"notes": ["Another cut of this face gives 2.47 J/m², as the mean of its two sides."]}, "run_times": {"this_property": ["The learned potential PET-OMat, first guess at the structure, which DFT may not use (36 atoms): 13 s on 4 vCPUs (AMD EPYC).", "The learned potential PET-OMat, screening and relaxations of candidate slabs, 4 runs: from 58 s (at most 112 atoms, 1 face) to 8.2 min (at most 200 atoms, 6 faces) on 16 vCPUs, summing to 12 min.", "r²SCAN relaxation in a fixed cell, 6 runs (72 atoms, cell with vacuum): from 45 s (25 k-points, 5 steps) to 1.8 min (25 k-points, 6 steps) on 16 vCPUs, summing to 8.8 min.", "r²SCAN single point, 10 runs: from 51 s (36 atoms, 576 k-points) to 3.3 min (36 atoms, 480 k-points) on 16 vCPUs, summing to 17 min.", "Together these used 10 vCPU-hours.", "These runs were for 6 cuts of its faces together."]}}